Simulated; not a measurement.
{"formula": "CuF2", "space_group": "Pbca", "property": "refractive index and optical absorption", "method": {"name": "r²SCAN by independent particles, moved to HSE06's gap, without excitons, local fields, phonons or spin–orbit coupling", "program": "dft", "known_error": "We have no test on magnets, and in our tests on 54 other crystals with direct gaps over 1.2 eV, it missed the refractive index measured below the gap by 3% on average."}, "notes": ["The onsets share the error of HSE06's gap. In our tests on 44 magnetic insulators of 3d metals, HSE06 missed the measured gap, mostly an edge of absorption, by 0.7 eV on average, and was usually too wide.", "Coordinates of k are in the reciprocal axes of the conventional cell.", "The remaining notes are on the crystal's structure and ground state.", "r²SCAN can choose the wrong magnetic order, or give one to a crystal that really has none."], "caution": "Some of these results are doubtful; see the notes after them.", "structure": {"cell": {"a": 4.673, "b": 5.073, "c": 5.552}, "sites": [["Cu", "4a", 0, 0, 0], ["F", "8c", 0.1768, 0.1886, 0.381]], "relaxed_in": "r²SCAN", "starting_structure": "a calculated one from the Open Quantum Materials Database"}, "values": {"refractive_index_at_long_wavelengths": 1.63, "electronic_permittivity": 2.67, "refractive_index_at_589_nm": 1.66, "refractive_index_at_589_nm_by_polarisation": {"along a": 1.68, "along b": 1.73, "along c": 1.56}, "birefringence_at_long_wavelengths": 0.15, "birefringence_at_589_nm": 0.167, "abbe_number": 36, "onset_of_direct_absorption_at_1_per_μm_eV": 5.02, "onset_above_band_gap_eV": 0.06, "onset_of_direct_absorption_at_10_per_μm_eV": 5.05, "direct_absorption_at_589_nm_per_μm": 0, "efficiency_of_an_ideal_solar_cell_0.5_μm_thick_by_direct_absorption_percent": 0.0}, "ground_state": {"method": "r²SCAN", "program": "dft", "energy_above_hull_meV_per_atom": 13, "magnetic_order": "antiferromagnetic"}, "notes_on_the_results": {"notes": ["Every transition is moved up by 3.21 eV, which makes the least direct gap 5.02 eV, as in HSE06. The band gap in HSE06 is 4.96 eV, and without phonons nothing is absorbed between the two.", "The transition across r²SCAN's least direct gap, at the zone-boundary point k = (0.5, 0.5, 0.5), is forbidden or nearly so: its Kane energy 2|p|²/m is under 0.01 eV. No transition at that point up to 3.0 eV higher has a mean Kane energy of 1 eV. But absorption is strong just above that gap, so the transition across the least direct gap doesn't describe the edge.", "Up to 12 eV, the mean ε₂, smoothed by 0.1 eV, has 7 peaks, of which the lowest in energy and the most prominent are 1.6 at 5.2 eV, 2.7 at 6.1 eV, 2.0 at 6.7 eV and 1.5 at 9.5 eV.", "The shift exceeds the gap that it corrects, so the strength of the absorption near the edge is uncertain. Where that absorption is strong, the index is uncertain too, even at long wavelengths. In a magnet one shift for all transitions is crude, and those within an ion's own shell, which colour many such crystals, are missing.", "The remaining notes are on the crystal's structure and ground state.", "The crystal's relaxation began in space group Pa-3 with 12 atoms in the primitive cell, and didn't keep that symmetry.", "The crystal lies 13 meV per atom above another structure of this formula, a measured one (COD 1533167) in space group P2_1/c.", "Against the structure on which the magnetic orders were first compared, the lowest one's relaxation strains the crystal by up to 11.2% and shifts atoms by up to 0.26 Å.", "Without a U, the gap in r²SCAN of a compound with moments on an open d shell can be several times too narrow."]}, "run_times": {"this_property": ["HSE06 single point with band energies (12 atoms, 54 k-points, bands at 7 k-points, spin-polarised): 35 s on 16 vCPUs (Intel Xeon).", "r²SCAN single point with independent-particle optics (12 atoms, 432 k-points, 98 bands, k·p interpolation between the k-points, spin-polarised): 72 s on 16 vCPUs (Intel Xeon).", "r²SCAN single point with independent-particle optics (12 atoms, 432 k-points, 1 k-point for the optics, 17 empty bands, spin-polarised): 58 s on 16 vCPUs (Intel Xeon).", "Together these used 44 vCPU-minutes."]}}